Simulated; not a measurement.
{"formula": "Cu5AuZnGa2", "space_group": "Cmc2_1", "property": "Mössbauer parameters", "of": {"nucleus": "197Au"}, "method": {"name": "r²SCAN", "program": "dft", "known_error": "Those of linear gold(I) were 11 to 38% too small, and those of square-planar gold(III) up to 1.9 mm/s off, most of all where the measured one is near zero."}, "notes": ["Spin–orbit coupling is left out, which can move the gradients at and beside Au. In our tests it moved some heavy elements' by next to nothing, and Bi's in Bi₂Se₃ by over half.", "Where the asymmetry is near 1, the signs and Vzz's axis say little.", "The line was fitted to shifts from −1.47 to +2.45 mm/s, so one outside that range may be further off."], "structure": {"cell": {"a": 3.745, "b": 12.867, "c": 10.184}, "sites": [["Cu", "4a", 0, 0.0047, 0], ["Cu", "4a", 0, 0.2008, 0.0614], ["Cu", "4a", 0, 0.3895, 0.1183], ["Cu", "4a", 0, 0.4127, 0.8752], ["Cu", "4a", 0, 0.4135, 0.6297], ["Au", "4a", 0, 0.3721, 0.3734], ["Zn", "4a", 0, 0.241, 0.7424], ["Ga", "4a", 0, -0.0005, 0.7469], ["Ga", "4a", 0, 0.1888, 0.474]], "relaxed_in": "r²SCAN", "starting_structure": "a calculated one from the Alexandria database"}, "values": {"sites": {"Au": {"isomer_shift_mm_per_s": null, "quadrupole_splitting_mm_per_s": -1.43, "Vzz_1e21_V_per_m2": -11.8, "asymmetry": 0.95, "Vzz_axis": "towards a neighbouring Cu"}}}, "ground_state": {"method": "r²SCAN", "program": "dft", "energy_above_hull_meV_per_atom": 82, "magnetic_order": "none"}, "notes_on_the_results": {"notes": ["The parameters are for atoms at rest. Velocities are for the γ ray of 77.3 keV. The splitting has the sign of eQVzz, for the ground level's tabulated quadrupole moment Q of +547 mb (Stone, IAEA, INDC(NDS)-0833, 2021).", "At Au the isomer shift comes out as +2.78 mm/s.", "By Löwdin's projections in the DFT code, Au's d orbitals hold 9.68 electrons, and dxy + dx²−y² − (dxz + dyz)/2 − dz² is −0.02, with z along the axis of Vzz. These counts move charge from anions to cations, so they compare only between sites with like neighbours, and to about 0.03 electron. A positive imbalance makes Vzz more positive, but uneven p orbitals, which aren't counted, often outweigh it.", "The isomer shift is against a source in Pt, from the density at the nucleus by a straight line that is fitted to the measured shifts of 12 sites. It misses those by nearly a fifth of their range, so the shift isn't given as a value."]}, "run_times": {"this_property": ["r²SCAN single point with electric field gradients (18 atoms, 800 k-points): 4.7 min on 4 vCPUs (Intel Xeon).", "r²SCAN single point with electric field gradients on a coarser k-mesh as a check (18 atoms, 432 k-points): 1.9 min on 4 vCPUs (Intel Xeon).", "r²SCAN single point (18 atoms, 432 k-points): 1.8 min on 16 vCPUs (Intel Xeon).", "Together these used 54 vCPU-minutes."]}}